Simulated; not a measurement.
{"formula": "K2HgNpCl6", "space_group": "R3", "property": "magnetic ground state among collinear orders", "method": {"name": "r²SCAN+rVV10", "program": "dft", "known_error": "On compounds of Ce, Yb and the actinides in our tests, it told rightly whether a magnet has a net moment or is an antiferromagnet in 29 of 41, and gave moments to 30 of 43 that have no magnetic order."}, "notes": ["The moments are spins alone, and a site's is that within a sphere whose radius is about 0.4 of its atom's shortest bond.", "The values with spin–orbit coupling rest on a further run, with no atom moved and the spins started along c. All the others leave it out. A small change in an actinide's spin doesn't show that the coupling matters little.", "A partly filled 5f shell has several states in r²SCAN, and a calculation can end in one that is up to 0.1 eV per atom above the lowest, with another gap and another ranking of the magnetic orders.", "The moments on neptunium are the spins alone, without the orbital moment, which opposes the spin and is usually as large or larger. The real moments on neptunium, and their order, may be quite different, or they may vanish.", "r²SCAN puts the filled 5f levels of neptunium too high and the empty ones too low, so the real gap may be much wider than r²SCAN's, as it was by 1.5 to 2 eV in our tests of three dioxides.", "With spin–orbit coupling a gap in r²SCAN+rVV10 is usually too narrow, so it needn't be nearer the real one than the gap without."], "caution": "Some of these results are doubtful; see the notes after them.", "structure": {"cell": {"a": 7.475, "c": 21.931}, "sites": [["K", "3a", 0, 0, 0], ["K", "3a", 0, 0, 0.4693], ["Hg", "3a", 0, 0, 0.1649], ["Np", "3a", 0, 0, 0.6512], ["Cl", "9b", 0.0592, 0.7555, 0.5797], ["Cl", "9b", 0.0684, 0.3594, 0.3853]], "relaxed_in": "r²SCAN+rVV10", "starting_structure": "a calculated one from the Alexandria database"}, "values": {"magnetic_order": "ferromagnetic", "kind_of_order_is_decided_in_this_method": false, "net_moment_μB_per_formula_unit": 3.0, "magnetisation_T": 0.099, "site_moments_μB": {"Np": 2.86}, "with_spin_orbit": {"sizes_of_spin_moments_μB": {"Np": 2.72}, "net_spin_moment_μB_per_formula_unit": 2.87}, "without_it_on_the_same_k_points": {"sizes_of_spin_moments_μB": {"Np": 2.86}, "net_spin_moment_μB_per_formula_unit": 3.0}, "list_of_orders": [{"order": "parallel spins", "energy_meV_per_magnetic_atom": 0}, {"order": "spins opposed in none of the Np–Np pairs at 7.48 Å and all at 8.49 Å", "energy_meV_per_magnetic_atom": 0.0}, {"order": "spins opposed in 2/3 of the Np–Np pairs at 7.48 Å and 1/3 at 8.49 Å", "energy_meV_per_magnetic_atom": 0.1}, {"order": "spins opposed in 2/3 of the Np–Np pairs at 7.48 Å and 2/3 at 8.49 Å", "energy_meV_per_magnetic_atom": 0.1}]}, "ground_state": {"method": "r²SCAN+rVV10", "program": "dft", "energy_above_hull_meV_per_atom": 120}, "notes_on_the_results": {"notes": ["By their coarse meshes of k-points, the list's energies can be several meV off.", "The magnetic order is undecided, since the lowest states are too close to rank with confidence. One of them has opposed spins and no net moment, and the values are for another. The spins lie 7.5 Å or more apart and hardly couple, so they would be paramagnetic at all but the lowest temperatures.", "This is the lowest state found from five collinear starts. The list's distances and energies, per Np, are from rougher runs with fewer k-points, on the structure relaxed from parallel spins. With the full k-points, and relaxed only where that promised a gain, the best other state lies within 0.1 meV per Np of it. The gap depends on the order: in r²SCAN+rVV10 and on the same k-points, another state, with opposed spins and no net moment, has a gap that is 0.08 eV wider. The list leaves out the state without moments, which lies at +2470."]}}